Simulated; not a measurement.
{"material": "amorphous Si₃₈Al₃₃Hf₂₉ oxide", "nominal_atomic_percent": {"Al": 11.64, "Hf": 10.23, "O": 64.73, "Si": 13.4}, "how_its_cells_were_made": "The learned potential PET-MAD-S 1.6 cooled 6 melts of about 101 atoms (starting temperature 3800 to 4500 K) at 84 to 98 K/ps, with its pressure corrected to DFT's, to 45% of their starting temperature, and then to 300 K in a few ps. VASP, in r²SCAN+rVV10 without spin, then relaxed each glass's atoms and volume at 0 K. Springs kept the hot anions from pairing. So fast a quench leaves more disorder than a real glass has, and the composition may really crystallise or unmix.", "cell": "Number 2 of 6. One cell's values scatter about the glass's.", "atoms_in_the_cell": {"Al": 12, "Hf": 10, "O": 66, "Si": 14}, "structure": {"method": "A learned potential's quench, last relaxed in r²SCAN+rVV10 by our DFT code.", "cubic_cell_side_angstrom": 10.838, "positions_angstrom": {"Al": [[4.51, 3.06, 3.12], [5.88, 4.59, 8.62], [2.63, 5.64, 9.34], [6.73, 1.45, 4.62], [6.68, 1.72, 1.46], [10.17, 5.73, 9.85], [1.51, 0.02, 4.56], [0.66, 2.83, 8.8], [1.22, 7.96, 10.12], [0.15, 6.95, 2.18], [5.5, 3.67, 5.89], [9.66, 7.82, 4.6]], "Hf": [[2.5, 7.62, 3.67], [4.81, 9.3, 1.89], [8.16, 10.1, 2.55], [10.59, 10.75, 8.79], [8.4, 5.76, 6.44], [1.05, 10.19, 1.68], [3.83, 3.31, 10.41], [6.98, 10.19, 10.17], [8.59, 2.78, 9.98], [9.2, 8.21, 8.27]], "O": [[3.06, 2.45, 3.83], [3.98, 4.39, 6.1], [0.33, 7.25, 3.97], [3.15, 10.06, 1.5], [6.38, 7.4, 5.88], [9.59, 4.51, 5.7], [5.93, 6.15, 3.55], [4.1, 7.29, 2.11], [3.36, 1.4, 10.38], [2.19, 3.62, 9.24], [2.98, 10.8, 5.47], [8.16, 0.88, 5.5], [8.26, 6.69, 4.44], [5.21, 8.94, 10.54], [10.24, 1.67, 9.66], [1.39, 3.38, 1.92], [1.39, 4.93, 5.71], [2.65, 6.08, 7.67], [7.62, 3.41, 1.06], [5.36, 0.43, 4.18], [0.25, 2.96, 7.13], [9.09, 6.09, 8.28], [5.88, 2.02, 6.49], [7.2, 4.7, 9.83], [6.21, 10.7, 1.37], [7.79, 2.33, 8.27], [7.56, 1.2, 2.96], [0.3, 8.77, 8.83], [9.38, 7.31, 10.36], [9.88, 10.47, 1.76], [7.6, 1.19, 10.81], [5.93, 3.1, 4.25], [0.94, 6.3, 9.61], [3.94, 4.69, 2.92], [4.78, 7.92, 8.08], [3.35, 9.97, 8.94], [6.58, 4.73, 6.97], [0.45, 2.99, 4.39], [5.54, 5.27, 1.02], [5.37, 2.85, 8.92], [9.1, 9.54, 4.45], [4.41, 5.08, 9.38], [1.53, 1.04, 8.45], [8.89, 9.94, 9.59], [10.18, 4.02, 9.62], [0.07, 0.37, 5.42], [0.9, 8.2, 1.05], [7.2, 8.61, 8.06], [2.7, 4.96, 0.36], [7.91, 6.06, 1.18], [10.81, 5.5, 1.03], [1.77, 6.07, 2.51], [2.97, 7.6, 9.95], [9.4, 7.77, 2.26], [9.5, 7.56, 6.36], [6.73, 8.67, 3.36], [6.09, 0.29, 8.64], [3.14, 6.77, 5.23], [1.23, 0.97, 3.0], [9.5, 10.1, 7.15], [5.32, 9.72, 6.25], [1.26, 10.51, 10.47], [7.62, 8.78, 0.83], [1.46, 9.4, 3.56], [5.06, 2.54, 1.49], [4.12, 9.03, 3.92]], "Si": [[8.56, 7.5, 0.91], [6.28, 1.75, 8.04], [4.1, 8.6, 9.38], [5.91, 8.47, 7.06], [1.49, 4.91, 1.41], [0.24, 3.81, 5.78], [4.84, 5.87, 2.38], [6.76, 7.33, 4.25], [4.41, 10.25, 5.0], [1.56, 2.54, 3.31], [9.4, 10.73, 5.62], [2.82, 5.5, 6.22], [2.49, 0.34, 9.57], [7.03, 4.85, 0.62]]}}, "density": {"method": "The volume that VASP's r²SCAN+rVV10 gave after the learned potential's quench.", "known_error": "It was 4% from the measured density (root mean square) in 45 oxide glasses and dense films.", "g_per_cm3": 4.64}, "thermal_conductivity": {"method": "Calculated by the harmonic theory of Allen and Feldman, in r²SCAN+rVV10 without spin, by our plane-wave PAW DFT code. That relaxed the cell's atoms again at its volume, to 0.003 eV/Å, and found its force constants by perturbation theory, at 500 eV and Γ. They were interpolated to 4×4×4 wavevectors, with the long-ranged forces of the Born charges. A mode's diffusivity sums its couplings to the others by the heat flux, and we gave that sum's delta function a Gaussian's standard deviation of 1.4 meV, which is four spacings of the lower half of the modes. The modes have Bose–Einstein statistics, and the structure is frozen at every temperature. Anharmonicity, the long free paths of sound waves, any electrons' heat and a film's interfaces are left out.", "known_error": "It usually reads low, and it failed its check on films. For about 55 bulk oxide glasses at room temperature, it gave a median 0.8 of the measured value, and 0.65 to 1.1 for eight in ten. About a quarter of those were measured as diffusivities, which we multiplied by our own heat capacities. For 19 oxide and nitride films the median was 0.8 too, but that range was 0.5 to 1.6, and it predicted the changes between one laboratory's films no better than assuming none. In–Zn and In–Ga–Zn oxides read 0.45 to 0.75, and no oxide of Hf or Zr could be checked. Other temperatures are nearly unchecked, and the cold values can be much lower still, as Si₃N₄'s was at 100 K.", "at_300_k_w_per_m_k": 0.794, "along_x_y_and_z_at_300_k_w_per_m_k": [0.832, 0.784, 0.766], "by_temperature_w_per_m_k": {"100 K": 0.369, "150 K": 0.526, "200 K": 0.643, "250 K": 0.729, "300 K": 0.794, "400 K": 0.88, "500 K": 0.932, "600 K": 0.965}}, "dielectric_response": {"method": "Perturbation theory in r²SCAN+rVV10 by our DFT code, on a shifted 2×2×2 mesh, with the ions' part from the harmonic modes at Γ. One soft mode can dominate that part in a cell.", "known_error": "These weren't themselves checked against measurements. In 356 oxide cells both constants were a median 2% above those of a method in VASP, whose static constant erred by about 25% against measured oxides. That one was 1.6 to 1.8 times too high for five of nine films with much La or Zr, and only 0.4 to 0.6 of the four highest measured constants, those of Nb₂O₅, SrTa₂O₆, LaLuO₃ and a bismuth borate.", "electronic_dielectric_constant": 2.97, "static_dielectric_constant": 8.9, "mean_born_charges_e": {"Al": 2.85, "Hf": 4.53, "O": -1.92, "Si": 3.39}}, "run_times": ["r²SCAN+rVV10 relaxation, perturbation theory with a field and Allen–Feldman sums in our DFT code (102 atoms): 558 s on 16 vCPUs (AMD EPYC)."]}